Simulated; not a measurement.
{"material": "amorphous Zr₉₄Al₆ oxide", "family": "amorphous high-κ oxides", "design": {"base": "Zr", "second": "Al", "second_percent": 6, "third": null, "third_percent": 0, "fourth": null, "fourth_percent": 0, "nitrogen": 0}, "nominal_atomic_percent": {"Al": 2.02, "O": 66.33, "Zr": 31.65}, "method": "One cell of this glass, which learned potentials quenched from the melt and DFT then relaxed. One cell's values scatter about the glass's. Springs kept the hot anions from pairing. So fast a quench leaves more disorder than a real glass has, and the composition may really crystallise or unmix. VASP then calculated the cells in r²SCAN+rVV10 at one k-point, without spin. A cell counts as relaxed if no force is over 0.15 eV/Å. A learned potential proposes how the ions follow a strain or a field, and directions in which it slides are pinned. That can leave one cell's modulus a fifth too high. The moduli are Voigt's averages, an upper bound. Neighbours are counted within 1.32 times the cation's usual distance to its three nearest anions, and their means are over the cations. The mean bond length averages each kind of bond's median. The formation energy is from the elements' crystals and molecules, whose runs had their own cutoff and k-meshes, with no correction. The electrons' responses are plain r²SCAN's. The spectrum is of independent electrons on a finer mesh, with the empty bands raised by HSE06's shift. Tauc's line is fitted where α is 30,000 to 200,000 per cm, and no gap is given where it ends well below the cells' lowest transitions. The index is at 633 nm, from ε∞ in a finite field, with that spectrum's dispersion.", "check_against_measurements": {"summary": "Against measurements on dense films and bulk glasses of oxides and oxynitrides, this method's mean error, and its root-mean-square error in a change, were: density 1% low and 5% (45 cases); Young's modulus 18% low and 21% (29 cases); index 1% high and 3% (34 cases); dielectric constant κ 3% low and 37% (76 cases); Tauc gap 13% low and 23% (31 cases, and 1 with no value). Over amorphous materials of all sorts, they were 1% high and 2% for 50 bond lengths, and 1% high and 13% for 53 coordination numbers. No formation energy or thermal conductivity was compared.", "properties": {"density": {"bar": "met", "least_change_taken_as_resolved": "12%"}, "Young's modulus": {"bar": "missed, with an error in a change of 21% (23% among films), against a bar of 11% and 64% for predicting no change", "least_change_taken_as_resolved": "26%"}, "refractive index": {"bar": "missed, with an error in a change of 4.1% among films, against a bar of 3.5% and 19% for predicting no change", "least_change_taken_as_resolved": "7%"}, "dielectric constant κ": {"bar": "missed, with an error in a change of 37% (45% among films), against a bar of 15% and 90% for predicting no change", "least_change_taken_as_resolved": "57%"}, "Tauc gap": {"bar": "missed, with an error in a change of 23%, against a bar of 9% and 39% for predicting no change", "least_change_taken_as_resolved": "26%"}, "mean bond length": {"bar": "missed, with an error in a change of 2.7% among films, against a bar of 2% and 22% for predicting no change", "least_change_taken_as_resolved": "4%"}, "mean coordination number": {"bar": "missed, with an error in a change of 13% (15% among films), against a bar of 10% and 69% for predicting no change", "least_change_taken_as_resolved": "17%"}}}, "known_limit": "In the comparison with measurements, five of nine films with much La or Zr had a calculated κ of 1.6 to 1.8 times the measured one, though two of LaLuO₃ had a third too little. So a rise in κ that comes from adding either may not be real.", "atoms_in_the_cell": {"Al": 2, "O": 67, "Zr": 32}, "density_g_per_cm3": 5.351, "youngs_modulus_gpa": 129.339, "mean_coordination": 6.382, "mean_bond_length_angstrom": 2.119, "formation_energy_ev_per_atom": -3.627, "static_dielectric_constant": 22.718, "refractive_index": 2.167, "tauc_gap_ev": 5.157, "bulk_modulus_gpa": 135.927, "shear_modulus_gpa": 48.21, "electronic_dielectric_constant": 4.536, "hse06_gap_between_levels_at_gamma_ev": 5.035, "failures": [], "structure_from_the_learned_potential": {"cubic_cell_side_angstrom": 10.814, "positions_angstrom": {"Al": [[4.086, 0.345, 1.6], [1.52, 1.449, 8.411]], "O": [[9.03, 0.5, 4.288], [3.372, 3.265, 5.089], [2.102, 7.987, 9.464], [7.529, 5.7, 2.509], [4.794, 3.88, 7.5], [6.119, 0.702, 4.356], [1.069, 8.987, 1.491], [0.046, 9.705, 10.072], [9.105, 3.513, 3.876], [1.259, 1.269, 6.688], [2.919, 8.824, 4.47], [2.231, 10.588, 8.376], [7.3, 5.698, 5.441], [5.755, 0.535, 0.757], [4.793, 9.596, 2.267], [10.617, 7.698, 6.615], [0.721, 5.602, 0.964], [1.938, 4.106, 3.107], [10.408, 7.262, 9.275], [4.811, 9.322, 9.078], [10.593, 4.304, 9.343], [10.391, 0.152, 1.987], [5.675, 7.618, 0.316], [9.951, 3.703, 1.355], [5.517, 2.02, 9.254], [6.112, 3.356, 3.75], [5.871, 3.757, 0.409], [7.472, 8.736, 5.671], [9.523, 5.34, 6.817], [8.298, 5.705, 10.732], [9.845, 8.315, 4.196], [9.253, 2.338, 6.271], [4.947, 9.402, 6.066], [10.183, 5.814, 4.281], [4.156, 1.992, 2.267], [7.27, 0.084, 7.758], [3.031, 7.267, 0.779], [0.452, 2.006, 4.259], [7.539, 4.255, 8.328], [2.891, 2.432, 8.918], [5.438, 5.637, 9.559], [9.769, 7.433, 1.535], [10.057, 10.263, 7.641], [7.381, 9.016, 2.674], [2.464, 10.791, 2.376], [3.125, 5.515, 8.61], [7.913, 1.837, 2.353], [3.183, 0.229, 0.045], [3.398, 0.773, 4.633], [0.605, 1.606, 9.916], [7.368, 9.093, 9.538], [6.674, 2.508, 6.263], [7.746, 7.067, 7.69], [8.489, 10.008, 0.662], [5.296, 7.528, 4.106], [2.817, 4.183, 0.253], [4.78, 5.483, 2.207], [1.129, 3.897, 6.639], [1.135, 2.077, 1.579], [4.772, 5.529, 5.644], [2.317, 8.506, 6.818], [0.846, 9.959, 5.232], [4.209, 0.887, 7.083], [2.307, 6.301, 5.675], [8.552, 1.546, 9.599], [1.88, 7.013, 3.116], [5.099, 7.258, 7.572]], "Zr": [[1.14, 0.16, 0.625], [10.318, 4.029, 5.579], [9.419, 9.235, 2.432], [2.892, 8.696, 2.431], [6.128, 9.454, 4.266], [1.017, 7.834, 4.946], [2.714, 10.461, 6.15], [2.728, 5.443, 1.959], [4.273, 3.832, 9.553], [6.108, 2.384, 1.805], [6.235, 5.453, 7.28], [0.739, 7.483, 0.182], [9.585, 5.512, 2.29], [9.203, 5.608, 8.883], [8.917, 10.449, 9.443], [4.032, 7.508, 5.751], [6.55, 8.949, 7.646], [8.849, 7.084, 5.731], [2.917, 4.642, 6.678], [4.044, 7.309, 9.561], [10.005, 2.043, 2.588], [2.347, 2.162, 3.457], [6.573, 9.429, 0.729], [4.813, 2.004, 5.551], [6.465, 5.752, 0.596], [0.716, 8.771, 8.17], [4.187, 0.44, 9.097], [7.769, 2.085, 4.601], [7.262, 2.168, 8.238], [5.947, 5.449, 3.885], [10.353, 0.54, 5.872], [0.794, 3.574, 0.03]]}}, "structure_relaxed_by_dft": {"cubic_cell_side_angstrom": 10.788, "positions_angstrom": {"Al": [[4.073, 0.356, 1.592], [1.529, 1.433, 8.377]], "O": [[9.007, 0.464, 4.267], [3.332, 3.26, 5.074], [2.095, 7.956, 9.436], [7.498, 5.69, 2.507], [4.761, 3.845, 7.458], [6.113, 0.708, 4.385], [1.067, 8.983, 1.511], [0.056, 9.665, 10.06], [9.079, 3.524, 3.856], [1.291, 1.247, 6.654], [2.913, 8.79, 4.448], [2.242, 10.547, 8.354], [7.279, 5.685, 5.425], [5.731, 0.547, 0.736], [4.784, 9.597, 2.271], [10.589, 7.668, 6.604], [0.718, 5.592, 0.95], [1.909, 4.097, 3.099], [10.377, 7.252, 9.25], [4.813, 9.295, 9.067], [10.566, 4.293, 9.297], [10.357, 0.172, 1.966], [5.65, 7.601, 0.325], [9.918, 3.699, 1.324], [5.523, 2.033, 9.232], [6.086, 3.336, 3.747], [5.86, 3.751, 0.397], [7.434, 8.717, 5.664], [9.49, 5.314, 6.798], [8.303, 5.69, 10.74], [9.793, 8.302, 4.2], [9.236, 2.317, 6.244], [4.908, 9.384, 6.051], [10.177, 5.822, 4.275], [4.139, 2.005, 2.247], [7.253, 0.091, 7.763], [3.019, 7.256, 0.776], [0.439, 1.992, 4.249], [7.516, 4.252, 8.329], [2.899, 2.407, 8.905], [5.425, 5.627, 9.532], [9.751, 7.431, 1.549], [10.042, 10.245, 7.62], [7.351, 9.006, 2.669], [2.461, 0.001, 2.381], [3.113, 5.501, 8.584], [7.894, 1.825, 2.344], [3.176, 0.198, 0.045], [3.417, 0.777, 4.624], [0.609, 1.593, 9.874], [7.372, 9.046, 9.516], [6.673, 2.545, 6.257], [7.72, 7.039, 7.674], [8.463, 9.985, 0.666], [5.27, 7.507, 4.092], [2.811, 4.169, 0.242], [4.764, 5.458, 2.194], [1.108, 3.85, 6.666], [1.131, 2.087, 1.567], [4.745, 5.506, 5.632], [2.327, 8.459, 6.804], [0.856, 9.911, 5.21], [4.222, 0.884, 7.076], [2.283, 6.264, 5.645], [8.56, 1.547, 9.601], [1.872, 6.985, 3.093], [5.094, 7.241, 7.549]], "Zr": [[1.144, 0.171, 0.625], [10.302, 4.029, 5.551], [9.388, 9.245, 2.447], [2.89, 8.674, 2.42], [6.095, 9.441, 4.256], [0.998, 7.79, 4.915], [2.743, 10.419, 6.13], [2.71, 5.427, 1.95], [4.27, 3.822, 9.533], [6.092, 2.387, 1.798], [6.215, 5.431, 7.256], [0.727, 7.485, 0.186], [9.552, 5.508, 2.26], [9.176, 5.604, 8.864], [8.916, 10.419, 9.433], [4.004, 7.478, 5.745], [6.541, 8.921, 7.633], [8.82, 7.073, 5.716], [2.882, 4.622, 6.672], [4.027, 7.301, 9.535], [9.971, 2.056, 2.569], [2.343, 2.147, 3.454], [6.544, 9.41, 0.72], [4.807, 2.038, 5.561], [6.445, 5.739, 0.599], [0.718, 8.744, 8.139], [4.206, 0.45, 9.083], [7.758, 2.072, 4.599], [7.282, 2.169, 8.228], [5.917, 5.435, 3.881], [10.351, 0.533, 5.84], [0.792, 3.562, 0.01]]}}, "run_times": ["melt and quench on the learned potential PET-MAD-S 1.6 (with VASP's single points, to correct its pressure), 6 runs (101 atoms): 6,839 to 9,248 s each on 4 vCPUs (AMD EPYC).", "r²SCAN+rVV10 relaxation in VASP, 6 runs (101 atoms): 237 to 655 s each on 16 vCPUs (AMD EPYC, Intel Xeon).", "r²SCAN response to a field in VASP, 4 runs (101 atoms): 1,654 to 2,679 s each on 16 vCPUs (AMD EPYC).", "r²SCAN+rVV10 force constants in VASP, 4 runs (101 atoms): 460 to 830 s each on 16 vCPUs (AMD EPYC, Intel Xeon).", "r²SCAN+rVV10 elastic constants in VASP, 6 runs (101 atoms): 687 to 1,249 s each on 16 vCPUs (AMD EPYC, Intel Xeon).", "HSE06 levels in VASP, 4 runs (101 atoms): 186 to 289 s each on 16 vCPUs (AMD EPYC, Intel Xeon).", "r²SCAN optical spectrum in VASP, 4 runs (101 atoms): 862 to 1,327 s each on 16 vCPUs (AMD EPYC)."]}